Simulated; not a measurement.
{"formula": "Ac4RhPtBr2", "space_group": "P2/m", "property": "plasma frequency and Fermi velocity", "method": {"name": "r²SCAN+rVV10", "program": "The DFT code and BoltzTraP2 26.3.1", "known_error": "In our tests on 28 metals, its plasma frequencies missed the measured ones by 13% in the median and were mostly too high, most of all in the magnets Fe and FeSn, at 1.7 and 2.6 times the measured."}, "notes": ["BoltzTraP2 interpolated the bands from 585 irreducible k-points. The sums over the Fermi surface are at 300 K, without spin–orbit coupling. The plasma frequency is Drude's, unscreened. All electrons are taken to have one mean free path λ, which isn't calculated. Correlations that make electrons heavier are left out."], "values": {"plasma_frequency_eV": 2.69, "rms_fermi_velocity_1e5_m_per_s": 4.3, "resistivity_times_mean_free_path_1e-16_ohm_m2": 30.9, "lowest_plasma_frequency_eV": 0.96, "highest_plasma_frequency_eV": 3.29, "resistivity_times_mean_free_path_along_best_axis_1e-16_ohm_m2": 20.8, "resistivity_times_mean_free_path_along_worst_axis_1e-16_ohm_m2": 198}, "structure": {"cell": {"a": 7.576, "b": 4.345, "c": 8.534, "beta": 107.25}, "sites": [["Ac", "2m", 0.2628, 0, 0.8031], ["Ac", "2n", 0.2283, 0.5, 0.1972], ["Rh", "1a", 0, 0, 0], ["Pt", "1e", 0.5, 0.5, 0], ["Br", "1f", 0, 0.5, 0.5], ["Br", "1g", 0.5, 0, 0.5]], "relaxed_in": "r²SCAN+rVV10", "starting_structure": "a calculated one from the Alexandria database"}, "ground_state": {"method": "r²SCAN+rVV10", "program": "dft", "energy_above_hull_meV_per_atom": 0, "magnetic_order": "none"}, "notes_on_the_results": {"notes": ["The plasma frequency is 3.29 eV along a, 3.15 along b and 0.96 normal to the ab plane, with a root mean square of 2.69. On their own k-mesh, these sums have 0.50 states per eV and atom at the Fermi level.", "The resistivity times λ is 20.8 × 10⁻¹⁶ Ω m² along a, 22.8 along b and 198 normal to the ab plane, with a harmonic mean of 30.9."]}, "run_times": {"this_property": ["r²SCAN+rVV10 single point with band energies, 5 runs (8 atoms, 168 k-points): from 30 s (bands at 80 k-points) to 60 s (bands at 215 k-points) on 16 vCPUs (Intel Xeon), summing to 3.9 min.", "BoltzTraP2, band interpolation and Boltzmann transport, 3 runs (8 atoms): from 3 s (3 bands, 80 irreducible k-points) to 5 s (4 bands, 585 irreducible k-points) on 4 vCPUs (AMD EPYC), summing to 12 s.", "Together these used 63 vCPU-minutes."]}}